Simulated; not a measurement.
{"formula": "B8O", "space_group": "Cm", "property": "Seebeck coefficient against doping and temperature", "of": {"carriers": "electrons"}, "method": {"name": "Boltzmann equation at a constant relaxation time, on HSE06's bands with spin–orbit coupling, as our own script fitted them to its levels and r²SCAN's", "program": "The DFT code and BoltzTraP2 26.3.1", "known_error": "In our only tests with gaps over 1 eV in r²SCAN, on three oxides and TiCoSb, whose gaps reach 2.2 eV, it fell short of all 14 measured coefficients, typically by a third."}, "notes": ["BoltzTraP2 interpolated the bands from 411 k-points that symmetry leaves distinct, and misses further points near the edges by about 1 meV.", "Each mass is that of one parabolic band with as many electrons and the same conductivity or Seebeck coefficient.", "The values without an axis are for grains of all orientations side by side. In so low a symmetry the axes are the conductivity's principal ones, which are found anew at each doping and temperature.", "While one sign of carrier conducts, the coefficient depends on how the relaxation time changes with energy, and not on its length. The second set of values has scattering in proportion to the density of states, which in doped crystals missed measurements by more, nearly always falling short, and sometimes had the wrong sign.", "The highest power factor is sought among the dopings of 10¹⁷ to 10²¹ per cm³ that give the coefficient the carriers' own sign, and leave the Fermi level within 0.5 eV of the gap.", "Doping only moves the Fermi level in the static crystal's bands, which is crude at 10²¹ per cm³. Phonon drag and polarons are left out, and whether the crystal can be so doped or so heated isn't calculated.", "The remaining notes are on the crystal's structure and ground state.", "The gap in r²SCAN is typically 20 to 30% too narrow, by our tests."], "structure": {"cell": {"a": 8.77, "b": 5.301, "c": 9.117, "beta": 110.2}, "sites": [["B", "2a", 0, 0, 0], ["B", "2a", 0.0739, 0, 0.655], ["B", "2a", 0.2031, 0, 0.9864], ["B", "2a", 0.3724, 0, 0.1438], ["B", "2a", 0.4973, 0, 0.4758], ["B", "2a", 0.5792, 0, 0.1527], ["B", "2a", 0.7053, 0, 0.4829], ["B", "2a", 0.8664, 0, 0.6534], ["B", "4b", 0.0023, 0.2204, 0.2065], ["B", "4b", 0.0751, 0.2609, 0.9216], ["B", "4b", 0.0768, 0.2349, 0.4134], ["B", "4b", 0.2022, 0.1659, 0.8186], ["B", "4b", 0.2068, 0.3305, 0.3138], ["B", "4b", 0.3672, 0.3344, 0.8245], ["B", "4b", 0.3714, 0.1698, 0.3094], ["B", "4b", 0.4949, 0.2373, 0.7179], ["O", "2a", 0.1029, 0, 0.5047], ["O", "2a", 0.4654, 0, 0.6264], ["O", "2a", 0.6107, 0, 0.0067]], "relaxed_in": "r²SCAN", "starting_structure": "a calculated one from the Materials Project"}, "values": {"net_doping_per_cm3": [1e+18, 1e+19, 1e+20, 1e+21], "seebeck_coefficient_microvolt_per_K": {"300 K": [-590, -393, -206, -73], "600 K": [-688, -490, -295, -119], "900 K": [-734, -536, -339, -149]}, "seebeck_coefficient_with_scattering_by_density_of_states_microvolt_per_K": {"300 K": [-520, -324, -140, -52], "600 K": [-632, -434, -244, -112], "900 K": [-704, -506, -313, -150]}, "seebeck_coefficient_by_axis_microvolt_per_K": {"best conducting": {"300 K": [-598, -401, -215, -84], "600 K": [-702, -504, -309, -130], "900 K": [-745, -547, -350, -157]}, "second": {"300 K": [-578, -380, -191, -35], "600 K": [-652, -454, -257, -67], "900 K": [-689, -490, -292, -99]}, "third": {"300 K": [-564, -366, -176, -21], "600 K": [-638, -440, -244, -62], "900 K": [-692, -494, -297, -126]}}, "conductivity_over_relaxation_time_1e18_per_ohm_m_s": {"300 K": [0.026, 0.26, 2.5, 18], "600 K": [0.021, 0.21, 2.0, 17], "900 K": [0.018, 0.18, 1.8, 16]}, "conductivity_over_relaxation_time_by_axis_1e18_per_ohm_m_s": {"best conducting": {"300 K": [0.053, 0.53, 5.1, 44], "600 K": [0.047, 0.47, 4.6, 42], "900 K": [0.044, 0.44, 4.3, 41]}, "second": {"300 K": [0.016, 0.16, 1.5, 8.2], "600 K": [0.01, 0.1, 0.99, 6.3], "900 K": [0.0076, 0.075, 0.73, 5.2]}, "third": {"300 K": [0.0083, 0.083, 0.75, 3.2], "600 K": [0.0049, 0.049, 0.46, 2.5], "900 K": [0.0034, 0.034, 0.33, 2.3]}}, "fermi_level_above_the_conduction_band_bottom_eV": {"300 K": [-0.11, -0.05, 0.02, 0.13], "600 K": [-0.29, -0.17, -0.04, 0.12], "900 K": [-0.48, -0.31, -0.12, 0.1]}, "conductivity_mass_in_electron_masses": {"300 K": [1.1, 1.1, 1.1, 1.5], "600 K": [1.4, 1.4, 1.4, 1.6], "900 K": [1.5, 1.5, 1.6, 1.7]}, "seebeck_mass_in_electron_masses": {"300 K": [2.1, 2.1, 2.2, 2.5], "600 K": [2.3, 2.3, 2.3, 2.2], "900 K": [2.1, 2.1, 2.1, 2.0]}, "highest_power_factor_over_relaxation_time_1e10_W_per_m_K2_s": {"300 K": 12, "600 K": 26, "900 K": 37}, "doping_at_that_power_factor_per_cm3": {"300 K": 3e+20, "600 K": 5e+20, "900 K": 7e+20}, "seebeck_coefficient_at_that_power_factor_microvolt_per_K": {"300 K": -130, "600 K": -163, "900 K": -174}, "gap_of_these_bands_eV": 3.14}, "ground_state": {"method": "r²SCAN", "program": "dft", "energy_above_hull_meV_per_atom": 20, "magnetic_order": "none"}, "notes_on_the_results": {"notes": ["The bands are r²SCAN's, corrected by a fit to HSE06's own levels at 47 k-points. Near the edges the fit misses a point that is left out of it by about 8 meV, on average.", "The bands have a gap of 3.14 eV, against a gap of 2.45 eV in r²SCAN with spin–orbit coupling.", "Within 0.3 eV of their bottom, the conduction bands have minima at a point near k = (0, 0.55, 0) (2 valleys) and at the zone-boundary point k = (1, 0, −0.5) (one valley, 0.27 eV higher). Here k is in the reciprocal axes of the conventional cell. Valleys with a barrier of under 15 meV between them count as one."]}, "run_times": {"this_property": ["r²SCAN+SOC single point with band energies, 7 runs (27 atoms, 63 k-points): from 13 s (bands at 11 k-points) to 83 s (bands at 148 k-points) on 16 vCPUs, summing to 5.3 min.", "Gaussian-process model of a hybrid's correction to the bands, 3 runs: 1 to 2 s each on 4 vCPUs (AMD EPYC), summing to 5 s.", "HSE06+SOC single point with band energies, 2 runs (27 atoms, 24 k-points, light settings): 1.9 min (bands at 20 k-points) and 4.3 min (bands at 16 k-points) on 16 vCPUs.", "BoltzTraP2, band interpolation and Boltzmann transport (27 atoms, 16 bands, 411 irreducible k-points): 10 s on 4 vCPUs (AMD EPYC).", "BoltzTraP2, band interpolation and search for valleys (27 atoms, 16 bands, 411 irreducible k-points): 4 s on 4 vCPUs (AMD EPYC).", "Together these used 3.1 vCPU-hours."]}}